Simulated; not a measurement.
{"title": "The residual resistivity of TiC (rock salt) with vacancies on sites of C, 12.0 for each 100 of all its sites, which is 24% of its C sites", "composition, at.%": {"Ti": 56.8, "C": 43.2}, "the perfect crystal": "TiC (rock salt), Fm-3m (225)", "series": ["The residual resistivity of TiC (rock salt) with vacancies on sites of C", "The residual resistivity of TiC (rock salt) with defects, about 12 for each 100 of all the crystal's sites", "The residual resistivity of carbides with vacancies on sites of C, about 12 for each 100 of all the crystal's sites"], "method": "The Kubo–Greenwood formula, summed by our own script on the levels and velocities of plane-wave PAW DFT in VASP 6.6.1, in r²SCAN, PBEsol and LDA, all on structures that PBEsol relaxed at 520 eV on 2×2×2 k-points. Each method has one self-consistent run on each cell, on 8 other inequivalent k-points, at 400 eV, with a Gaussian smearing of 0.1 eV and the PBE PAW datasets C and Ti_pv. The runs have no spin, and no moments were tried. A periodic cell conducts perfectly by itself, so each one's conductivity, as a mean over directions, was summed with an added scattering rate η of 0.1 to 0.5 eV (a Lorentzian's half width), and fitted to 1/(ρ + aη) + cη. The result is the cells' mean ρ, and the extrapolation is our own. The atoms are at rest, so it leaves out phonons, as well as grain boundaries, surfaces, spin–orbit coupling and localisation beyond the cell.", "structures found by": "Three supercells of different shapes each had 104 Ti and 104 C sites. In each, 25 random C atoms were taken out. Each cell was shaken and relaxed on the learned potential PET-MAD, and PBEsol then relaxed its atoms and its cell. The disorder is frozen in, and wasn't annealed. We didn't calculate whether the crystal would hold so much, or would hold it in this form, so a real film may instead have other defects, clusters or a second phase.", "our tests": "We compared about 680 of our results with about 3 defects for each 100 sites, in PBEsol, with the dilute limit by another method and program, which they needn't match exactly. In hosts with ample carriers, about 530 defects with no spin gave a median of 0.99 times that limit, with four fifths between 0.78 and 1.22 times, and all between 0.3 and 2.5. Another 70 weak scatterers, whose limit is under 5 µΩ·cm, gave 0.8 to 2.3 times, and 34 that were run with spin 0.2 to 1.9. In semimetals and other hosts with few carriers, 46 gave 0.1 to 3.3 times. That leaves out the cases that we call unresolved and ten whose guests lay in another place, and no larger amount was compared. The functionals share these errors, so their spread is no bound on them.", "lab check": "This method narrowly passed its lab check on crystals. r²SCAN (or PBEsol, for three with moments) was off by a factor of 1.32 on average, where our limit for passing is 1.35, against the measured residual resistivities of 21 crystals with 2 to 26% of vacancies or solutes. It gave 0.6 to 1.3 times the measured value, but 3.5 times for one nitride whose perfect crystal is unstable. It put in the right order all ten pairs that differ only in amount, and whose measured values differ by over 20%. None had interstitials or exchanged atoms, and none was of NiAl, TiN, Ru, Mo, Rh or Ir.", "results": {"r²SCAN": {"the residual resistivity, in µΩ·cm": 210, "the same from each cell alone, µΩ·cm": [209, 206, 213], "the same from η of 0.2 to 0.6 eV, µΩ·cm": 216, "the same for the perfect crystal, which should give zero, µΩ·cm": 3.3, "states at the Fermi level, per eV and atom": 0.36, "the perfect crystal's states there": 0.14}, "PBEsol": {"the residual resistivity, in µΩ·cm": 209, "the same from each cell alone, µΩ·cm": [202, 213, 213], "the same from η of 0.2 to 0.6 eV, µΩ·cm": 215, "the same for the perfect crystal, which should give zero, µΩ·cm": 7.7, "states at the Fermi level, per eV and atom": 0.39, "the perfect crystal's states there": 0.15}, "LDA": {"the residual resistivity, in µΩ·cm": 209, "the same from each cell alone, µΩ·cm": [202, 213, 213], "the same from η of 0.2 to 0.6 eV, µΩ·cm": 215, "the same for the perfect crystal, which should give zero, µΩ·cm": 8.7, "states at the Fermi level, per eV and atom": 0.39, "the perfect crystal's states there": 0.15}}, "the methods' range, as % of their mean": 0, "the resistivity over the number of defects for each 100 of all the sites, µΩ·cm": {"r²SCAN": 17, "PBEsol": 17, "LDA": 17}, "each element's rough share of the states at the Fermi level within the atoms' spheres, in r²SCAN, %": {"Ti": 94, "C": 6}, "the relaxed cells, in PBEsol": {"density, g/cm³": 4.78, "the perfect crystal's density, g/cm³": 5.01, "swelling over the perfect crystal with as many sites, % by volume (unsure by 0.5 points or more)": -0.1, "the largest principal strain of any cell against the perfect crystal, at equal volumes, % (unsure by up to 2 points)": 0.2, "rms move of the atoms from their sites, Å": 0.07, "shortest and typical distance from an atom of the first element to the nearest of the second, Å": {"C–C": [2.98, 3.01], "C–Ti": [2.02, 2.06], "Ti–Ti": [2.86, 2.93]}}, "the first cell": {"vectors, Å": [[6.443, -8.589, 6.448], [-10.736, -6.43, 0.014], [4.307, -6.427, -10.738]], "atoms, Å": [["C", -2.11, -17.13, -4.22], ["C", -2.12, -8.59, -8.59], ["C", 6.49, -15.01, -2.17], ["C", 2.14, -10.7, -6.43], ["C", 4.3, -8.56, -6.41], ["C", -4.27, -12.88, -6.44], ["C", 2.12, -12.87, -4.26], ["C", 4.31, -10.7, -4.27], ["C", -4.29, -15.02, -4.26], ["C", 2.11, -15.01, -2.15], ["C", 4.31, -12.84, -2.12], ["C", -4.29, -8.57, -6.44], ["C", 4.3, -15.0, 0.02], ["C", 6.45, -12.8, 0.01], ["C", -2.13, -10.73, -6.45], ["C", 0.0, -8.58, -6.45], ["C", 2.17, -6.43, -6.42], ["C", -6.47, -10.67, -6.46], ["C", -2.11, -12.9, -4.26], ["C", 0.01, -10.68, -4.28], ["C", -4.31, -10.72, -4.28], ["C", 2.14, -10.7, -2.14], ["C", 4.3, -8.58, -2.15], ["C", -4.3, -12.87, -2.15], ["C", -0.04, -15.04, -0.06], ["C", 2.19, -12.82, 0.05], ["C", -4.26, -15.09, -0.01], ["C", -4.28, -6.43, -4.29], ["C", -2.16, -15.04, 2.15], ["C", 0.0, -6.42, -4.27], ["C", 2.15, -4.28, -4.29], ["C", -6.45, -8.59, -4.29], ["C", -2.14, -10.7, -2.15], ["C", 2.18, -6.46, -2.18], ["C", -2.12, -12.89, -0.02], ["C", 0.02, -10.72, -0.01], ["C", 2.16, -8.62, 0.0], ["C", 4.31, -6.45, -0.01], ["C", -4.31, -10.71, 0.0], ["C", 0.01, -12.86, 2.15], ["C", 4.3, -8.65, 2.14], ["C", -4.29, -12.88, 2.16], ["C", -6.44, -6.44, -2.11], ["C", 2.17, -12.88, 4.3], ["C", 4.33, -10.77, 4.26], ["C", -4.29, -15.04, 4.34], ["C", -4.29, -8.57, -2.12], ["C", -2.13, -6.44, -2.15], ["C", -8.6, -8.59, -2.14], ["C", -2.17, -8.56, 0.01], ["C", 0.0, -6.44, -0.02], ["C", 2.15, -4.29, -0.02], ["C", -6.42, -8.53, 0.06], ["C", -2.15, -10.72, 2.16], ["C", 0.01, -8.6, 2.15], ["C", 2.15, -6.45, 2.16], ["C", -6.42, -10.69, 2.17], ["C", -2.15, -12.89, 4.33], ["C", 0.02, -10.73, 4.31], ["C", 2.17, -8.61, 4.33], ["C", 4.3, -6.44, 4.32], ["C", -0.01, -17.11, -6.43], ["C", -6.4, -4.32, 0.06], ["C", -0.01, -19.29, -4.25], ["C", -2.18, -4.29, 0.0], ["C", 0.0, -2.14, -0.01], ["C", -2.21, -6.44, 2.14], ["C", -0.01, -4.29, 2.15], ["C", -4.25, -14.97, -8.58], ["C", 2.13, -15.01, -6.42], ["C", 4.31, -12.86, -6.43], ["C", 6.48, -10.7, -6.43], ["C", 2.14, -17.15, -4.27], ["C", 4.32, -15.01, -4.28], ["C", 6.49, -12.87, -4.25], ["C", 2.13, -8.57, -8.61], ["C", 4.29, -6.41, -8.6], ["C", -4.28, -10.73, -8.6], ["C", -0.03, -12.9, -6.47], ["Ti", 6.45, -12.87, -6.44], ["Ti", 2.16, -19.21, -4.28], ["Ti", 4.24, -17.16, -4.29], ["Ti", 6.38, -14.93, -4.29], ["Ti", 8.6, -12.79, -4.36], ["Ti", 0.06, -12.87, -8.51], ["Ti", 2.23, -10.73, -8.59], ["Ti", 4.31, -8.56, -8.6], ["Ti", -2.12, -17.23, -6.45], ["Ti", 0.1, -15.0, -6.43], ["Ti", 2.17, -12.87, -6.43], ["Ti", 4.28, -10.73, -6.44], ["Ti", 0.0, -17.2, -4.36], ["Ti", 2.25, -15.0, -4.28], ["Ti", 4.31, -12.86, -4.3], ["Ti", 6.48, -10.72, -4.39], ["Ti", 0.09, -19.36, -2.14], ["Ti", 2.23, -17.13, -2.13], ["Ti", 4.31, -15.02, -2.14], ["Ti", 6.39, -12.92, -2.13], ["Ti", -4.35, -12.87, -8.49], ["Ti", -2.21, -10.66, -8.6], ["Ti", 0.01, -8.48, -8.53], ["Ti", 2.15, -6.5, -8.52], ["Ti", -4.39, -14.99, -6.42], ["Ti", -2.13, -12.79, -6.36], ["Ti", 0.0, -10.7, -6.35], ["Ti", 2.16, -8.58, -6.52], ["Ti", 4.28, -6.43, -6.51], ["Ti", -2.2, -15.02, -4.22], ["Ti", -0.01, -12.81, -4.34], ["Ti", 2.13, -10.82, -4.28], ["Ti", 4.38, -8.66, -4.3], ["Ti", -2.1, -17.13, -2.15], ["Ti", 0.07, -14.99, -2.08], ["Ti", 2.24, -12.89, -2.13], ["Ti", 4.22, -10.72, -2.23], ["Ti", 0.09, -17.15, 0.05], ["Ti", 2.18, -15.02, 0.02], ["Ti", 4.31, -12.95, -0.05], ["Ti", 6.47, -10.74, -0.03], ["Ti", -4.28, -10.71, -6.42], ["Ti", -2.14, -8.57, -6.52], ["Ti", 0.0, -6.43, -6.43], ["Ti", 2.15, -4.35, -6.4], ["Ti", -4.21, -12.86, -4.29], ["Ti", -2.13, -10.77, -4.28], ["Ti", 0.01, -8.55, -4.38], ["Ti", 2.07, -6.37, -4.28], ["Ti", -4.36, -14.94, -2.12], ["Ti", -2.2, -12.79, -2.14], ["Ti", -0.02, -10.67, -2.18], ["Ti", 2.24, -8.56, -2.06], ["Ti", 4.3, -6.49, -2.06], ["Ti", -2.15, -14.95, 0.08], ["Ti", 0.0, -12.87, 0.1], ["Ti", 2.04, -10.73, -0.08], ["Ti", 4.32, -8.52, 0.03], ["Ti", -2.07, -17.19, 2.26], ["Ti", -0.01, -15.03, 2.15], ["Ti", 2.07, -12.95, 2.15], ["Ti", 4.29, -10.72, 2.21], ["Ti", -6.44, -10.67, -4.38], ["Ti", -4.37, -8.59, -4.29], ["Ti", -2.11, -6.45, -4.29], ["Ti", 0.05, -4.31, -4.37], ["Ti", -4.22, -10.73, -2.17], ["Ti", -2.22, -8.56, -2.04], ["Ti", 0.0, -6.47, -2.17], ["Ti", 2.16, -4.31, -2.16], ["Ti", -4.29, -12.85, 0.01], ["Ti", -2.14, -10.72, 0.02], ["Ti", 0.02, -8.58, 0.12], ["Ti", 2.14, -6.42, 0.0], ["Ti", -4.29, -14.94, 2.14], ["Ti", -2.15, -12.87, 2.18], ["Ti", -0.09, -10.74, 2.19], ["Ti", 2.16, -8.49, 2.15], ["Ti", 4.3, -6.44, 2.15], ["Ti", -2.15, -15.0, 4.22], ["Ti", 0.0, -12.86, 4.32], ["Ti", 2.16, -10.73, 4.3], ["Ti", 4.28, -8.6, 4.21], ["Ti", -6.44, -8.48, -2.12], ["Ti", -4.28, -6.43, -2.25], ["Ti", -2.22, -4.29, -2.07], ["Ti", 0.01, -2.05, -2.05], ["Ti", -6.43, -10.75, 0.11], ["Ti", -4.31, -8.68, -0.06], ["Ti", -2.04, -6.44, 0.01], ["Ti", 0.03, -4.31, 0.1], ["Ti", -4.28, -10.83, 2.18], ["Ti", -2.07, -8.57, 2.16], ["Ti", 0.02, -6.43, 2.19], ["Ti", 2.14, -4.3, 2.18], ["Ti", -4.28, -12.9, 4.32], ["Ti", -2.15, -10.72, 4.3], ["Ti", 0.02, -8.59, 4.31], ["Ti", -8.58, -8.68, 0.0], ["Ti", -6.44, -6.42, -0.06], ["Ti", -4.31, -4.29, -0.06], ["Ti", -2.06, -2.23, 0.01], ["Ti", 0.03, -21.42, -4.26], ["Ti", -6.52, -8.62, 2.1]]}, "run_times": ["relaxations with the learned potential PET-MAD, and not DFT, 4 runs (183 to 208 atoms): 20 to 24 s each on 4 vCPUs (Intel Xeon).", "PBEsol relaxation, in VASP, 6 runs (183 to 208 atoms): 537 to 3,099 s each on 32 vCPUs (AMD EPYC, Intel Xeon).", "r²SCAN single point with optical matrix elements, in VASP, 6 runs (183 to 208 atoms): 1,675 to 3,054 s each on 32 vCPUs (AMD EPYC, Intel Xeon).", "PBEsol single point with optical matrix elements, in VASP, 6 runs (183 to 208 atoms): 1,214 to 2,453 s each on 32 vCPUs (AMD EPYC, Intel Xeon).", "LDA single point with optical matrix elements, in VASP, 6 runs (183 to 208 atoms): 1,264 to 2,467 s each on 32 vCPUs (AMD EPYC)."]}